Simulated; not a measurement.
{"formula": "Ba3(BO3)As", "space_group": "P6_3/mmc", "property": "point defect", "of": {"defect": "K on Ba's site", "site": ["Ba", "4f", "1/3", "2/3", 0.6021]}, "method": {"name": "r²SCAN supercell at one k-point, searched from several starting structures in PBEsol, relaxed in VASP, given its energies by single points in our DFT code, corrected for its size, and set against HSE06's band edges", "program": "VASP 6.6.1 for the supercells' structures, with our DFT code for their energies, our DFT code for the band edges and the permittivity, and pydefect 0.10.1 for the correction", "known_error": "Twenty-four acceptors' levels were 0.26 eV from measured ones on average, and mostly too deep, and localised holes were up to 0.8 eV too deep; formation energies were 0.5 eV off for Schottky and Frenkel pairs, nearly all in halides, and a like calculation of neutral oxygen vacancies was 0.8 eV off. All those tests but the oxygen vacancies' had VASP's energies for the supercells, and not our DFT code's. The cells weren't relaxed again in our DFT code, which would usually change the energies only slightly."}, "notes": ["Only the nearest neighbours are listed, so longer bonds may be left out.", "The remaining notes are on the crystal's structure and ground state.", "The gap in r²SCAN is typically 20 to 30% too narrow, by our tests."], "caution": "Some of these results are doubtful; see the notes after them.", "values": {"host_band_gap_eV": 2.29, "stable_charges": [0, -1], "further_charges_may_be_stable": true, "transition_levels": [{"charges": "0/-1", "above_valence_band_eV": 0.31, "below_conduction_band_eV": 1.98}], "formation_energy_with_fermi_level_at_valence_band_top_eV": {"0": 0.65, "-1": 0.96}, "formation_energy_with_fermi_level_in_mid_gap_eV": -0.19, "growth_for_these_energies": {"favours_the_defect": "most", "chemical_potentials_from_elements_at_0_K_eV": {"K": -0.31, "Ba": -1.78}, "in_equilibrium_with": ["solid K₅As₄ from the Materials Project", "solid K₃As from the Materials Project", "solid KBa₄(BO₃)₃ (structure by analogy)"]}, "unpaired_electrons": {"0": 1, "-1": 0}}, "structure": {"cell": {"a": 5.534, "c": 13.914}, "sites": [["Ba", "2b", 0, 0, 0.25], ["Ba", "4f", "1/3", "2/3", 0.6021], ["B", "2c", "1/3", "2/3", 0.25], ["As", "2a", 0, 0, 0], ["O", "6h", 0.4782, 0.9564, 0.25]], "relaxed_in": "r²SCAN", "starting_structure": "a measured one from the Crystallography Open Database"}, "ground_state": {"method": "r²SCAN", "program": "our DFT code", "energy_above_hull_meV_per_atom": 0, "magnetic_order": "none"}, "notes_on_the_results": {"notes": ["Charges from +1 to −1 were calculated, in a supercell of 48 atoms whose images lie 9.6 Å apart. There, at one mean-value k-point, away from Γ, VASP relaxed seven defect structures with PBEsol, and then, with r²SCAN, the best at each charge that the defect held. A relaxation stops, often at its first step in the second functional, once it is predicted to gain under 4 meV more in the first or 8 meV in the second, and that gain is counted. One that runs out of steps may have up to 50 meV left. The size correction (after Kumagai and Oba) uses a static permittivity of 13.6 to 15.2 by axis. Of two sites it is on the one that is lowest at a charge of −1, by 0.29 eV in PBEsol. Its other charges were started only there, and on another site its levels may differ.", "Aligned by the mean electrostatic potential, HSE06's valence-band top lies 0.30 eV below r²SCAN's, and its conduction-band bottom 0.20 eV above r²SCAN's, whose gap is 1.80 eV with the supercell's settings. Unless it is said below, a deep level stays put while those edges move, so its depth changes by that edge's shift.", "The formation energies and levels are from single points in our DFT code with r²SCAN, at the same k-point, on the structures that VASP relaxed: the perfect cell's and the defect's at a charge of −1, and also as the trapped hole distorts it. The elements' energies are our DFT code's too, as the chemical potentials are. The structures, the spins, the orbitals that decide which states count and the relaxation that follows a capture are VASP's. So are r²SCAN's own gap and band edges above.", "At the level (0/−1) the hole is localised on a single As (one with 7 Ba and 1 K neighbours). Its energy is taken from the orbital that it empties, in the distorted cell with that orbital filled, since r²SCAN would spread it out, and moves with the valence-band top from r²SCAN to HSE06. In our tests holes that spread this far over their neighbours came out 0.2 to 0.3 eV too deep in a cell of the usual size. So this acceptor may really be shallow. It isn't known whether the defect can turn positive, since no starting structure put a second hole into the first one's distortion.", "At a charge of −1, it has 3 O at 2.83 Å and 3 As at 3.60 Å, where Ba had 3 O at 2.74 Å and 3 As at 3.50 Å. At a charge of 0 the defect has the localised hole. 43% of its orbital is on one As, with 26% in all on two more As, up to 5.5 Å away. The first As's 7 bonds to Ba, of 3.42 to 3.47 Å, lengthen by between 0.00 and 0.10 Å, and its bond to K, of 3.60 Å, lengthens by 0.02 Å.", "The following capture's numbers are only for information, and aren't settled, since the carrier is loosely trapped, and in GaN such a one's emission came out 0.8 eV too low. At a charge of 0 the defect can capture an electron from the conduction-band bottom, which frees 1.99 eV. The atoms then move, by 2.3 amu^½ Å in mass-weighted distance, and give 0.30 eV to phonons, so the emission peaks at 1.69 eV. Of that relaxation, 0.18 eV is the correction for the cell's size, mostly for the ions' polarisation beyond it. The motion and its forces are only those within the cell. By the forces that set off that motion, the phonons' mean energy is 32 meV, and so the Huang–Rhys factor is 9.4. That makes the band 0.23 eV wide at half its height in the cold, and 0.31 eV at 300 K. The two states' parabolas cross 2.4 eV up, which is the classical barrier to capture without light. Any error in HSE06's gap passes into these energies.", "O₂ is taken as no richer than at 1000 K and 1 bar, and all else is at 0 K. With the Fermi level less than 1.34 eV below the conduction-band bottom its energy is below zero, so it would form until it had pushed the Fermi level back."]}, "run_times": {"this_property": ["Our DFT code, r²SCAN single point, 4 runs: from 8 s (16 atoms, 32 k-points) to 22 s (48 atoms, 1 k-point, charged cell) on 4 vCPUs, summing to 63 s.", "Our DFT code, HSE06 single point with band energies (16 atoms, 32 k-points, bands at 1 k-point): 52 s on 16 vCPUs (AMD EPYC).", "Our DFT code, r²SCAN single point with band energies, 2 runs (16 atoms, 81 k-points): 14 s (bands at 4 k-points) and 15 s (bands at 13 k-points) on 4 vCPUs.", "Our DFT code, r²SCAN DFPT Γ-point phonons, permittivity and Born charges with their ground state (16 atoms, 50 k-points, further k-points of its own for the field's response): 59 s on 16 vCPUs (AMD EPYC).", "pydefect, finite-size charge corrections, 13 runs: 2 to 3 s each on 4 vCPUs, summing to 31 s.", "Its runs, timed or not, include those on the perfect crystal, and any on an element, but not those behind its hull of competing phases."]}}